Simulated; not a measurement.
{"formula": "VCuSn4", "space_group": "P4/mcc", "property": "Bader charges", "method": {"name": "r²SCAN, with Bader's analysis of the density", "program": "our DFT code", "known_error": "In our tests on over 100 crystals, our DFT code's and VASP's mean charges of an element differed by 0.01 e in the median, and by about 0.3 e at most, in perchlorates, where our DFT code's match a calculation with all the electrons."}, "notes": ["A Bader charge is not an oxidation state: in a salt it's usually smaller, and in an alloy it also counts how the atoms share the space.", "Our own script averages the atoms' charges, and gives any maximum of the density on a bond between two like atoms of a non-metal or metalloid to those atoms.", "Electrons between the atoms, as in an electride, count as an atom's unless the density has a maximum there.", "The values leave out spin–orbit coupling.", "The remaining notes are on the crystal's structure and ground state.", "r²SCAN puts grey tin, the reference for Sn, about 0.1 eV per atom too far below white tin, the metal (against the real difference in Mehl et al., arXiv:2010.07168). So a metal's formation energy can be about 0.1 eV too high for each Sn atom, as our fit to measured intermetallics also finds, with a wide scatter. That changes its energy above the hull only where elemental Sn is a competing phase."], "caution": "The crystal's structure or ground state is in some doubt; see the notes after the results.", "values": {"mean_charges_e": {"V": 0.58, "Cu": -0.16, "Sn": -0.11}, "mean_basin_volumes_Å3": {"V": 12.8, "Cu": 15.0, "Sn": 23.9}}, "structure": {"cell": {"a": 6.735, "c": 5.432}, "sites": [["V", "2a", 0, 0, 0.25], ["Cu", "2c", 0.5, 0.5, 0.25], ["Sn", "8m", 0.1568, 0.337, 0]], "relaxed_in": "r²SCAN", "starting_structure": "a calculated one from the Alexandria database"}, "ground_state": {"method": "r²SCAN", "program": "our DFT code", "energy_above_hull_meV_per_atom": 115, "magnetic_order": "antiferromagnetic"}, "notes_on_the_results": {"notes": ["The remaining notes are on the crystal's structure and ground state.", "Only some starts reach its moments, and DFT often gives such a metal moments that the real one lacks, so this one's may not be real."]}, "run_times": {"this_property": ["Our DFT code, r²SCAN single point with Bader charges (12 atoms, 360 k-points, spin-polarised): 62 s on 16 vCPUs (AMD EPYC)."]}}